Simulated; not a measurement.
{"step": "RuCl2(CO)3* + AlH2* → RuCl(CO)3* + AlH2Cl*", "face": "RuAl(100)", "about": "Part of a network of reactions for the thermal atomic layer deposition of RuAl on itself. The slab was cut from the crystal at rev-vdW-DF2's lattice (a = 2.993 Å), and is 8.8 Å thick, with its lowest 57% of atoms held and Al outermost. In rev-vdW-DF2 it had the lowest surface energy of 8 endings of 5 low-index faces that aren't polar, each in its smallest cell, at chemical potentials midway between those of the film's equilibria with its two neighbouring solids. In rev-vdW-DF2's tests of this slab with Cl, CO and an adatom, a finer k-mesh than the energies' moved an energy of adsorption by up to 0.02 eV (0.9%), a wider cell (where the site was the same) by 0.02 eV (0.9%), and more held layers by 0.02 eV (1.2%), where the percentages are of those energies' mean size.", "method": "Plane-wave PAW DFT in our DFT code. rev-vdW-DF2 made the structures and vibrations, from starts that learned potentials proposed, and r²SCAN+rVV10, optB88-vdW and RPBE are single points on those structures. optB88-vdW is close kin to rev-vdW-DF2, so their agreement shows little, and RPBE has no dispersion, so it binds large fragments too weakly. A star marks what is adsorbed. Each fragment is alone in its cell on a clean face, where a film that grows is crowded and rough. Energies are electronic, with no zero-point energy unless they say so. The slab is Al72Ru54, with its lowest 72 atoms held, in a cell of 1.61 nm² by 27.5 Å, with a dipole correction. Its k-mesh is 2×2 shifted for structures and 3×3 for energies, which are extrapolated from a Gaussian smearing of 0.2 eV. Each energy had a search for lower electronic states. rev-vdW-DF2's also tested for a magnet, and the other methods have spin only where it found one. Wavenumbers are with the slab held still, so by the reduced mass the stretch of a bond to one of its atoms is too low, by up to about half where that atom is much the lighter. Reactants and products are each at their lowest found, and apart, from runs that aren't among those timed here. For a metal complex that any cycle doses, a whole silane, H2, O2, O3 and N2O, that is only among the forms in which it lands from the gas. Atoms count as bonded within 1.22 times the sum of their covalent radii plus 0.1 Å, and hollows of different stacking aren't told apart.", "search": "The learned potential PET-MAD began 18 scans and 40 guesses with the bonds half made, and refined the lowest, which it also tried at 24 other places. Another learned potential climbed from 32 copies of the lowest tops. DFT tried 2 of the lowest paths, and a lower one may exist. Moves between sites and conformers are taken to be faster than the step. One calculator jumped between all these structures, which is the likely cause of any warning on its trajectory's energy.", "known_errors": ["Against 15 barriers of small molecules on Ru, Rh, Ir and NiAl, derived from measurements (three are those of functionals that match molecular beams, one of them RPBE), the mean absolute error was 0.41 eV (46% of the mean size) in rev-vdW-DF2, 0.50 (55%) in r²SCAN+rVV10, 0.35 (39%) in optB88-vdW and 0.16 (18%) in RPBE. On average rev-vdW-DF2 put the 7 from the gas 0.56 eV (77%) too low, the 5 splittings on the surface 0.29 eV (31%) too low and the 3 recombinations 0.28 eV (22%) too high. In rev-vdW-DF2, 29 differences between them of over 0.2 eV (0.87 on average) were 58% off, and 86% had the right sign. So rev-vdW-DF2 missed our pass mark (0.2 eV and 25%, with differences under 50% off and 85% right in sign). RPBE met it. Trends between faces are barely tested. No measured case had a halogen, a precursor or a large ligand, or was on Mo or a silicide.", "In all 26 whole reactions that were checked against tabulated enthalpies (of metal halides, carbonyls and RuO₄), all four methods put the way from the gaseous precursor to the film too far uphill, by a mean 1.6 to 1.9 eV a molecule (47% to 57% of the mean size). Their spread doesn't show this error, and how it's shared among the steps is unknown.", "A random 162 steps were searched again on PET-MAD alone, about three times as hard and from another seed. In rev-vdW-DF2 its top was over 0.1 eV lower (about 14% of a typical barrier) in 24, and that much higher in 11. Only 10 of the lower ones were converged saddles that lead to the products, and those were at most 0.5 eV lower.", "As a test of the program alone, VASP made r²SCAN+rVV10 single points on the same structures for 1099 steps of smaller fragments without spin. Its barriers differed from our DFT code's by a mean 0.004 eV (0.6% of their mean size), and by at most 0.03."], "outcome": "On the lowest proposed path DFT couldn't converge this step's saddle, so the barrier is only an estimate, which may be too high or too low. The top is no stationary point: DFT relaxed it with its reacting coordinates held where PET-MAD's path was highest, and with springs on any other bond within the adsorbate that was about to part. ", "reaction_energy_eV": {"rev-vdW-DF2": -0.97, "r²SCAN+rVV10": -1.2, "optB88-vdW": -0.84, "RPBE": -0.69, "range": "0.51 eV, 55% of their mean size (0.36 eV without RPBE)", "signs": "agree"}, "in_rev-vdW-DF2": {"apart": {"RuCl2(CO)3*": "Ru to 1 Al; O to 1 Al; Cl to 1 Al (×2)", "AlH2*": "Al to 4 Al and 1 Ru; H to 1 Al (×2)", "AlH2Cl*": "Al to 4 Al and 1 Ru; H to 1 Al (×2)", "RuCl(CO)3*": "Ru to 3 Al and 1 Ru; C to 4 Al and 1 Ru; O to 2 Al; Cl to 1 Al"}, "at_the_top": {"bonds_to_the_slab_Å": {"Ru1–Al(s)": [2.81, 2.96, 3.05], "C4–Al(s)": [2.12], "C6–Al(s)": [2.51], "Cl8–Al(s)": [2.27], "Cl9–Al(s)": [2.3], "Al10–Al(s)": [2.57, 2.58, 2.91, 2.95], "Al10–Ru(s)": [2.73], "H12–Al(s)": [1.77]}, "own_bonds_Å": {"Ru1–C2": 1.89, "C2–O3": 1.15, "Ru1–C4": 2.02, "C4–O5": 1.19, "Ru1–C6": 1.85, "C6–O7": 1.17, "Ru1–Cl8": 2.55, "Al10–H11": 1.6, "Al10–H12": 1.73}, "bader_charge_e": -2.64, "bader_charges_e": {"Ru1": 0.45, "C2": 0.98, "O3": -1.09, "C4": 0.42, "O5": -1.11, "C6": 0.71, "O7": -1.12, "Cl8": -0.73, "Cl9": -0.82, "Al10": 1.22}, "work_function_eV": {"clean": 3.39, "with_it": 4.63}, "d_band_centre_of_the_bonded_atoms_when_clean_eV": -1.23, "largest_move_of_a_slab_atom_Å": 0.22, "wavenumbers_cm-1": "37i 27 46 50 64 74 79 91 98 122 130 131 193 201 204 227 243 251 265 344 364 401 403 422 442 461 531 534 587 593 1222 1348 1750 1810 1887 2017", "structure_Å": "Ru1 0.00 0.00 2.21; C2 -0.18 -0.14 4.09; O3 -0.31 -0.20 5.24; C4 2.00 0.23 2.19; O5 2.77 0.71 2.96; C6 -0.50 1.76 2.52; O7 -0.82 2.81 2.92; Cl8 0.16 -2.54 2.37; Cl9 -2.92 -0.97 2.24; Al10 -4.06 -4.74 1.69; H11 -4.85 -3.96 2.84; H12 -2.35 -4.57 1.85; Al(s) 2.10 -0.32 0.15; Al(s) -2.21 -0.35 0.14; Al(s) -0.05 1.79 0.05; Al(s) -0.02 -2.48 0.11; Ru(s) -4.26 -4.54 -1.03; Al(s) -6.47 -4.55 0.00; Al(s) -4.23 -2.33 0.05; Al(s) -2.03 -4.52 0.11; Al(s) -4.27 -6.78 0.14"}}, "notes": ["Whatever has over nine atoms other than H is in a wider cell than the rest. Each energy is taken against its own cell's clean slab."], "run_times": ["a search for a fragment's poses with the learned potential PET-MAD (135 atoms): 1,425 s on 16 vCPUs (AMD EPYC).", "a search for a step's saddles with the learned potential PET-MAD (138 atoms): 2,792 s on 16 vCPUs (AMD EPYC).", "rev-vdW-DF2 search for a saddle and its ends in our DFT code, with the learned potential PET-MAD choosing the steps, 2 runs (138 atoms): 1,141 to 3,065 s each on 16 vCPUs (AMD EPYC).", "rev-vdW-DF2 relaxation of a slab in our DFT code (126 atoms): 84 s on 16 vCPUs (AMD EPYC).", "rev-vdW-DF2 single point on a slab in our DFT code, with a search for lower electronic states, 3 runs (126 to 138 atoms): 52 to 1,828 s each on 16 vCPUs (AMD EPYC, Intel Xeon).", "r²SCAN+rVV10 single point on a slab in our DFT code, with a search for lower electronic states, 2 runs (126 to 138 atoms): 249 to 325 s each on 16 vCPUs (AMD EPYC).", "optB88-vdW single point on a slab in our DFT code, with a search for lower electronic states, 2 runs (126 to 138 atoms): 91 to 133 s each on 16 vCPUs (AMD EPYC, Intel Xeon).", "RPBE single point on a slab in our DFT code, with a search for lower electronic states, 2 runs (126 to 138 atoms): 63 to 213 s each on 16 vCPUs (AMD EPYC, Intel Xeon).", "searches for saddles and their ends with a learned potential, and not DFT (138 atoms): 17 s on one shared H100.", "rev-vdW-DF2 force constants of an adsorbate by finite differences in our DFT code, 2 runs (138 atoms): 2,376 to 3,113 s each on 16 vCPUs (Intel Xeon)."]}